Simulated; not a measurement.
{"formula": "Cr3GeN", "space_group": "P-42_1m", "property": "vacancy", "of": {"defect": "Ge vacancy", "charge": 0}, "method": {"name": "r²SCAN supercell, relaxed in a fixed cell", "program": "dft", "known_error": "In 25 pure metals the vacancy's energy was 0.3 eV from the measured one on average and up to 1.1 eV off; no alloy or metallic compound was checked, and of magnetic compounds only two oxides, whose O vacancies were 0.3 and 0.9 eV too high."}, "notes": ["It is in an antiferromagnetic supercell of 80 atoms that repeats every 11.2 Å.", "In the compound the chemical potential of Ge is at most its element's, and wherever it is lower, the vacancy costs less by as much.", "The remaining notes are on the crystal's structure and ground state.", "A real form can lie above another if it is made at high pressure or temperature. DFT can also misrank two forms, as r²SCAN puts rutile above anatase, and hcp Co above bcc.", "r²SCAN can give a metal moments that are too large, or that the real one lacks, and can choose the wrong order.", "r²SCAN's large moments on Cr made several metals' volumes over 5% too large in our tests.", "r²SCAN puts the magnetic metals Cr, Fe and Co too low in energy beside many of their compounds, so this crystal's energy above the hull may be too high."], "caution": "The crystal's structure or ground state is in some doubt; see the notes after the results.", "structure": {"cell": {"a": 5.583, "c": 4.032}, "sites": [["Cr", "2a", 0, 0, 0], ["Cr", "4e", 0.2135, 0.7135, 0.4344], ["Ge", "2c", 0, 0.5, 0.9504], ["N", "2b", 0, 0, 0.5]], "relaxed_in": "r²SCAN", "starting_structure": "a measured one from the Crystallography Open Database"}, "values": {"formation_energy_with_its_atom_put_in_its_element_eV": 1.57, "the_same_with_no_atom_moved_eV": 1.65, "element_as": "Ge (space group Fd-3m)", "change_of_net_moment_muB": 0.0}, "ground_state": {"method": "r²SCAN", "program": "dft", "energy_above_hull_meV_per_atom": 33, "magnetic_order": "antiferromagnetic"}, "notes_on_the_results": {"notes": ["Relaxing moves the nearest atoms: 10 Cr by between 0.04 Å inwards and 0.08 Å outwards.", "A learned potential (PET-OMat) gave DFT its first guess. It also pushed the atoms around this vacancy to look for other minima, and the lowest that it reached in that way led DFT to a higher form. Also relaxed: the same site from a pushed guess, 0.15 eV higher (its largest move is Cr's 2.33 Å and its shortest new contact is Cr–Cr at 2.75 Å). That comparison is only on the relaxation's coarser k-points.", "The remaining notes are on the crystal's structure and ground state.", "Its volume ends 8% larger than in the measured structure from which it began, which is beyond the usual error.", "Another structure of this formula, one built by analogy with a form of V₃GeN, in space group Cmcm, lies 17 meV per atom below the crystal."]}, "run_times": {"this_property": ["The learned potential PET-OMat, relaxations of a supercell with a vacancy (79 atoms, 1 defect position): 77 s on 16 vCPUs (AMD EPYC).", "r²SCAN relaxation in a fixed cell, 3 runs (16 k-points, spin-polarised): from 98 s (80 atoms, 4 steps) to 4.3 min (79 atoms, 10 steps) on 16 vCPUs (AMD EPYC), summing to 9.4 min.", "r²SCAN single point, 3 runs (spin-polarised): from 35 s (20 atoms, 576 k-points) to 6.9 min (79 atoms, 144 k-points) on 16 vCPUs (AMD EPYC), summing to 8.4 min.", "r²SCAN single point (20 atoms, 64 k-points, spin-polarised): 21 s on 4 vCPUs (AMD EPYC).", "Together these used 5.1 vCPU-hours.", "Its runs, timed or not, include those on the perfect crystal, but not any shared ones behind its element's energy."]}}